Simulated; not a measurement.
{"property": "adsorption energy", "adsorbate": "pyrrole", "adsorbate_name": "pyrrole", "adsorbate_formula": "C4H5N", "surface": "TiN(111), with a full layer of NH in the places of the next N", "series": ["Adsorption of aromatic rings on TiN(111), with a full layer of NH in the places of the next N, changing the ring", "Adsorption of pyrrole on TiN(111), changing how the surface is ended"], "definition": "The energy of the slab with one adsorbate, less those of the relaxed clean slab and the free adsorbate, so that a negative one means binding. It has no zero-point, thermal or spin–orbit term.", "method": "Plane-wave PAW DFT, with a dipole correction and Gaussian smearing of 0.2 eV, extrapolated to none. r²SCAN+rVV10 relaxed the slabs at a cutoff of 570 eV with a shifted 2×2 mesh, and their energies are single points with a shifted 3×3 mesh. rev-vdW-DF2 and vdW-DF2 each relaxed the lowest structure and its references again, with no search of its own (so a looser form may be lower in it) and with the slab scaled to its own lattice, at 510 eV (570 for vdW-DF2). The free adsorbate is in a box, at Γ with 0.01 eV of smearing, relaxed from a conformer that the learned potential OrbMol chose. The DFT code's cutoffs are the middle of a smooth edge, and its single points have its search for lower electronic states. The slab's runs have no spin.", "slab": "The slab was cut from the bulk crystal, with 7 atomic layers, of which 4 are Ti. The lowest 3 are held at the bulk's places. A held layer of O covers its back. Its cell has 48 Ti, 48 N, 12 H and 12 O, and one adsorbate on one side, which is 1.08 per nm².", "search": "The learned potential PET-MAD with D3 and another learned potential proposed poses from 240 starts and 64 further moves. DFT took a few steps in 10 trials, and went on to relax 4. The search was for the whole molecule, and didn't look for its reactions, whose products may lie much lower. Starts were put in contact, so a barrier may lie between the gas and a structure here.", "known_errors": "This sort of face wasn't checked against measurements. On others r²SCAN+rVV10 mostly bound small adsorbates too strongly, with mean errors of 23% for atoms, radicals and CO on bare metals, 31% for other molecules there and 41% on bare conducting compounds. Against the RPA on its own structures, on Cu, Ru, Mo and TiN, r²SCAN+rVV10 bound molecules more strongly by 0.42 eV on average (44%, in 38 cases), and atoms and radicals by 0.45 eV (12%, in 17). rev-vdW-DF2 did so by 21% and 13%. In 70 random cases, two searches that were at least as thorough as this one differed by over 0.05 eV in five (by up to 1.2 eV, or about 50%), and in a sixth only one of them found a minimum with the molecule whole. So a lower structure is missed in a few per cent or more. In 25 cases, 1.3 to 2 times the area moved the energy by 0.02 eV on average (1%), and 0.19 at most. On ten metallic faces two more held layers moved CO's and O's energies by 0.06 eV on average (2%), and by 0.13 at most.", "notes": ["The full, ordered layer is an idealised ending."], "adsorption_energy_eV": {"r²SCAN+rVV10": -0.47, "rev-vdW-DF2": -0.39, "vdW-DF2": -0.35}, "agreement": "The 3 functionals agree on the sign. They span 0.12 eV, or 26% of r²SCAN+rVV10's value.", "in_r²SCAN+rVV10": {"geometry": {"about": "A bond here is a distance within 0.4 Å of the sum of two covalent radii, or 0.3 Å with H.", "binding": "No atom of it is within bonding distance of the surface. It donates 1 hydrogen bond and accepts 1 hydrogen bond.", "hydrogen_bonds_ang": [{"adsorbate N–H···N": 2.31}, {"surface N–H···N": 2.38}], "height_of_its_lowest_N_over_the_outermost_N_ang": 2.61, "its_most_changed_bonds_free_and_adsorbed_ang": {"N–H": [[1.003, 1.015]]}, "largest_move_in_the_slab_but_for_H_ang": {"Ti": 0.03}, "shortest_distance_to_its_periodic_images_ang": 7.01}, "parts_of_the_energy_eV": {"straining_the_slab": 0.07, "straining_the_adsorbate": 0.01, "joining_the_two_in_those_shapes": -0.55}, "rVV10's_term_within_the_whole_eV": -0.25, "bader_charges_e": {"net_on_the_adsorbate's_atoms": -0.03, "at_its_closest_bonds_before_and_after": {"adsorbate H (which had bonds to 1 N)": [0.42, 0.47], "surface N (which had bonds to 1 H and 3 Ti)": [-1.45, -1.46], "surface H (which had bonds to 1 N)": [0.35, 0.38], "adsorbate N (which had bonds to 2 C and 1 H)": [-1.3, -1.34]}}, "dipole_of_the_free_adsorbate_debye": 1.89, "work_function_clean_and_covered_eV": [2.49, 3.29], "d_band_centre_of_the_clean_site_from_the_fermi_level_eV": {"Ti": 1.08}, "other_relaxed_structures": [{"binding": "No atom of it is within bonding distance of the surface. It donates 1 hydrogen bond and accepts 1 hydrogen bond.", "energy_from_the_same_zero_eV": -0.43}, {"binding": "No atom of it is within bonding distance of the surface, and it has no ordinary hydrogen bond.", "energy_from_the_same_zero_eV": -0.42}], "structure": {"about": "In Å, from the slab's nearest atom, with z along the outward normal.", "cell_ang": [[10.347, 0.0, 0.0], [-5.174, 8.961, 0.0], [0.0, 0.0, 31.0]], "adsorbate": ["C -1.72 0.83 3.62", "C -1.73 2.25 3.67", "C -1.38 2.71 2.42", "N -1.15 1.62 1.62", "C -1.36 0.47 2.33", "H -1.94 0.15 4.42", "H -1.96 2.86 4.53", "H -1.27 3.71 2.04", "H -0.94 1.66 0.63", "H -1.25 -0.49 1.87"], "nearest_atoms_of_the_slab": ["H 0.00 0.00 0.00", "H -0.02 3.35 0.01", "H -2.91 1.68 0.01", "N -0.16 0.19 -0.98", "N -0.16 3.19 -0.98", "N -2.77 1.69 -0.99", "H -2.79 -1.30 0.03", "H -2.78 4.66 0.03", "Ti 0.70 1.69 -2.05", "H -0.15 -2.82 0.02", "Ti -1.89 0.20 -2.04", "Ti -1.89 3.18 -2.04", "N -2.75 -1.30 -0.98", "H -0.16 6.18 0.02", "H 2.43 1.68 0.03", "N -2.75 4.67 -0.98", "N 2.42 1.69 -0.98", "N -0.16 -2.79 -0.99"]}}, "as_the_other_functionals_relaxed_it": {"rev-vdW-DF2": {"lattice_longer_by_percent": 0.1, "distance_from_its_H_to_Ti_ang": 3.19}, "vdW-DF2": {"lattice_longer_by_percent": 2.5, "binding": "No atom of it is within bonding distance of the surface, and it has no ordinary hydrogen bond.", "distance_from_its_N_to_H_ang": 2.42}}, "orbital_levels_from_the_vacuum_eV": {"about": "An empty level within 1.2 eV of the vacuum is left out.", "r²SCAN+rVV10": {"free_adsorbate": {"highest_filled": -5.29}}}, "runs_below": "They are those on the slab with its adsorbate, and any that ran out of memory. The references' had like inputs, and are left out with their warnings. The first steps were stopped after six on purpose, which the DFT code can call a failure.", "run_times": ["relaxations with a learned potential, and not DFT (130 atoms): 28 s on one shared H100.", "search for poses with the learned potential PET-MAD-S 1.6.0 and D3 (130 atoms): 1,917 s on 16 vCPUs (AMD EPYC).", "r²SCAN+rVV10 first steps from several poses in the DFT code, 3 runs (130 atoms): 485 to 3,009 s each on 8 vCPUs (AMD EPYC, Intel Xeon).", "r²SCAN+rVV10 relaxation, 4 runs (130 atoms): 92 to 1,346 s each on 8 vCPUs (AMD EPYC, Intel Xeon).", "run in the DFT code that needed more memory, 2 runs: 398 to 549 s each on 8 vCPUs (AMD EPYC).", "r²SCAN+rVV10 single point (130 atoms): 589 s on 16 vCPUs (Intel Xeon).", "r²SCAN+rVV10 single point, 2 runs (130 atoms): 400 to 640 s each on 8 vCPUs (AMD EPYC, Intel Xeon).", "rev-vdW-DF2 relaxation (130 atoms): 513 s on 8 vCPUs (AMD EPYC).", "rev-vdW-DF2 single point (130 atoms): 465 s on 8 vCPUs (Intel Xeon).", "vdW-DF2 relaxation (130 atoms): 1,183 s on 8 vCPUs (Intel Xeon).", "vdW-DF2 single point (130 atoms): 257 s on 16 vCPUs (Intel Xeon)."]}